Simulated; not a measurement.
{"formula": "PbS2", "space_group": "Pa-3", "property": "orbital make-up of the electronic states", "method": {"name": "r²SCAN+rVV10, with Löwdin's projections of the states", "program": "our DFT code", "known_error": "In our tests on 61 crystals, our DFT code and VASP agreed within 0.05 eV on a centre and 1 point on a share nine times in ten, but another choice of orbitals often changes a share by 10 to 60% of itself, and typically moves a centre by 0.1 eV, or by 0.3 for an early metal's d and 0.7 for a metal's p."}, "notes": ["Our DFT code projects the states on free atoms' orbitals, made orthogonal by Löwdin's method, and our own script averages over energy, so counts and shares are approximate.", "A shell's centre is the mean energy of the middle 80% of its filled states, over all its element's atoms, and its marks are the means around their 10% and 90% points. Its count includes its share of the bonds, so a formally empty shell has one too.", "Energies are from the valence-band top, and states are counted down to −17 eV. A shell may have gaps between its marks, so its centre is a mean and needn't be a level. Weight in a distant band can pull a mark far out, and the centre too.", "The shares of the highest filled and the lowest empty state are means over any states that are degenerate with them. Those within 0.3 eV can differ, since a flatter band nearby can outweigh that state.", "The rest of the states lies in shells that aren't named, such as most elements' outer s, or in no orbital, as between the atoms.", "These states are calculated without spin–orbit coupling, which would split Pb 6p.", "The remaining notes are on the crystal's structure and ground state.", "Without spin–orbit coupling, the gap in r²SCAN+rVV10 of a compound of Pb, Bi or Po can be far wider than the real one, as it is in PbTe and Bi₂Te₃.", "With spin–orbit coupling a gap in r²SCAN+rVV10 is usually too narrow, so it needn't be nearer the real one than the gap without."], "caution": "The crystal's structure or ground state is in some doubt; see the notes after the results.", "structure": {"cell": {"a": 6.885}, "sites": [["Pb", "4a", 0, 0, 0], ["S", "8c", 0.4128, 0.4128, 0.4128]], "relaxed_in": "r²SCAN+rVV10", "starting_structure": "a calculated one from the Open Quantum Materials Database"}, "values": {"filled_shells": {"Pb 6s": {"electrons_per_atom": 2.0, "centre_eV": -7.99, "lower_mark_eV": -10.3, "upper_mark_eV": -2.7}, "Pb 6p": {"electrons_per_atom": 1.5, "centre_eV": null, "lower_mark_eV": null, "upper_mark_eV": -1.7}, "S 3p": {"electrons_per_atom": 4.4, "centre_eV": -4.06, "lower_mark_eV": -7.9, "upper_mark_eV": -1.5}}, "shares_within_0.3_eV_of_the_valence_band_top_percent": {"S 3p": 78, "Pb 6s": 15, "Pb 6p": 4, "the rest": 3}, "shares_within_0.3_eV_of_the_conduction_band_bottom_percent": {"S 3p": 46, "Pb 6p": 33, "Pb 6s": 2, "the rest": 19}, "shares_of_the_highest_filled_state_percent": {"S 3p": 81, "Pb 6s": 16, "the rest": 3}, "shares_of_the_lowest_empty_state_percent": {"S 3p": 44, "Pb 6p": 35, "Pb 6s": 3, "the rest": 19}}, "ground_state": {"method": "r²SCAN+rVV10", "program": "our DFT code", "energy_above_hull_meV_per_atom": 73, "magnetic_order": "none"}, "notes_on_the_results": {"notes": ["Part of Pb 6p lies far down, among the s bands, which pull its lower mark down to −13.2 eV, and can pull its centre too, which comes out at −4.77 eV, so neither is given as a value.", "The remaining notes are on the crystal's structure and ground state.", "Another structure of this formula, one from the Materials Project in space group I4/mcm, lies 46 meV per atom below the crystal."]}, "run_times": {"this_property": ["Our DFT code, r²SCAN+rVV10 single point with density of states (12 atoms, 5×5×5 k-mesh, 8×8×8 k-mesh for the density of states): 11 s on 16 vCPUs (AMD EPYC)."]}}